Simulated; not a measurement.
{"reaction": "[Fe(H₂O)₆]³⁺ + C₆H₁₅NO₃ ⇌ [Fe(C₆H₁₅NO₃)(H₂O)₅]³⁺ + H₂O", "what": "Binding of C₆H₁₅NO₃, to give Fe(III) with 1 × triethanolamine, at a net charge of +3", "ligand": {"name": "triethanolamine", "as_a_neutral_molecule": "C₆H₁₅NO₃", "SMILES_without_its_movable_protons,_and_with_its_donors_numbered": "[N:1](CC[O-:2])(CC[O-:3])CC[O-:4]"}, "about": "An equilibrium in water at 25 °C and infinite dilution, of the sort that decides what wet etches, cleans and polishes dissolve and keep in solution. A complex here has one central atom, and is given in its lowest form found, with whatever number of bound waters that has. Ions and ligands are crossed to fill series, so many of these species would really precipitate, polymerise or react further, or form too slowly to be seen, and none of that is considered.", "series": ["Binding of C₆H₁₅NO₃, to give M(III) with 1 × triethanolamine, at a net charge of +3", "Binding of L, with a charge of 0, to give Fe(III) with 1 × L, at a net charge of +3", "Binding of C₆H₁₅NO₃, to give Fe(III) with n × triethanolamine, at a net charge of +3"], "method": {"solvent": "There are two models of the water, both inside a continuum. The fuller one gives each solute 12 explicit outer waters, beyond any that are bound to its centre. The other has no outer waters. The continuum has no hydrogen bonds, and hydrates small or highly charged ions too weakly, so without outer waters a reaction that neutralises charge is often too favourable by many powers of ten.", "structures": "The learned potential OrbMol-v2, with a cheap continuum and corrections from DFT, searched the number of bound waters, the donors, the protons' places, the shape and the conformation. The lowest forms were then relaxed in B3LYP-D4 by PySCF, in C-PCM water with SMD's radii, with def2-SVP on H to F, def2-TZVP on heavier atoms (less the main groups' f functions), and diffuse functions on N, chalcogens and halogens. They were ranked by their free energy in ωB97M-V, the main method, less 8 kJ/mol for each bound water, which is our estimate of its gain from outer waters. The lowest was given outer waters, as were any close second and any likely form with one or two more bound waters, which may last only among outer ones. The lowest of those was then taken, by that method and the potential's vibrations, or by DFT's own where those were in doubt. It's used in every method. The model with no outer waters uses the form from which that cluster was begun, which needn't be its own lowest. Except under its clusters, a species is described below as it is with no outer waters.", "outer_waters": "The learned potential searched about 250 arrangements of the outer waters on that form, and B3LYP-D4 relaxed the whole of the likeliest cluster in which the solute keeps its protons and ligands. Its vibrations are from one-sided differences of DFT's forces, less the potential's estimate of their anharmonic error. A solute X has the chemical potential of X(H₂O)₁₂, less that of (H₂O)₁₂ at a twelfth of the liquid's concentration. One minimum so stands for the liquid's many arrangements. Bound waters may come off as it relaxes, which leaves more than 12 outer ones, and those further ones are subtracted at water's own chemical potential. The solute's conformation isn't searched again among the waters, so it may keep an inner hydrogen bond that they would really open. A free ligand, or an ion with only water's ligands, usually has the mean of two or three independent searches. Any CCSD(T) value with outer waters is ωB97M-V's, plus what CCSD(T) changes in the reaction without them, in which each proton is for this counted as H₃O⁺ less H₂O. There is none if a species has another form among the waters.", "free_energies": "All methods share the terms for nuclear motion: a rigid rotor with B3LYP-D4's unscaled harmonic vibrations, from differences of its forces, with Grimme's free-rotor entropy for modes under about 100 cm⁻¹. Small imaginary wavenumbers, which waters' nearly free turns often give, count as real. The terms include the spin's multiplicity and the symmetry number, which for a complex and its clusters is that of its donors on the nearest ideal polyhedron, halved if it's chiral and its ligand isn't. A linear complex has the whole molecule's, if that is larger. Other forms, conformers and orbital degeneracy aren't counted. Solutes are at 1 mol/L, and water is the pure liquid.", "stand_ins": "So it searched again, with a closed-shell element standing in for the centre, for the forms of [Fe(C₆H₁₅NO₃)(H₂O)₅]³⁺. DFT relaxed both results with the real element, and the second was taken if it was clearly lower or a new form.", "energies": "Final energies are single points by PySCF, in the def2-TZVPD basis with density fitting, in SMD's continuum of water at 25 °C, with SMD18's radii for Br and I and at least 2 Å for each metal. Elements past Kr have def2's scalar-relativistic core potentials, and there is no other relativity, no spin–orbit coupling and no counterpoise correction. The second continuum is C-PCM, with 1.2 times the van der Waals radii (1.32 Å for H, and at least 2.4 Å for metals) and no surface tensions. The values in a vacuum are on the same structures. There most ions with two or more negative charges don't bind their last electrons, which only the basis holds in. Open shells are unrestricted. Several fillings of the centre's open shell were tried where its levels lie close.", "water": "With outer waters, a water molecule's chemical potential is the step from (H₂O)₁₂ to (H₂O)₁₃, by the means of about 16 searches of each. Without them, it's that of one molecule in the continuum, at 55.34 mol/L.", "properties": "Charges, spins and Wiberg's bond orders are of ωB97M-V's orbitals in SMD, in intrinsic atomic orbitals that are built on the free atoms' Hartree–Fock orbitals. The frontier levels are that calculation's too, where the lowest empty one is often a diffuse state, and the dipole is about the centre of mass.", "tests": "Of 464 species that were searched again with twice the starts, 13 came out over 14 kJ/mol lower with outer waters, which is 2.5 powers of ten in a constant, and 13 as much higher. The largest fall was 25 kJ/mol. Of 925 searches of outer waters on ions that had several, 1 ended over 25 kJ/mol above their middle one, or the lower of two. Such a stray is left out, but wouldn't be noticed in a complex with a ligand, which nearly always has only one. In 189 reactions with no outer waters, ωB97M-V/def2-QZVPPD was 2.9 kJ/mol from the main method on average (4.2% of their free energies' mean size). In 189 reactions with no outer waters, ωB97M-V by Psi4 was 0.9 kJ/mol from the main method on average (1.3% of their free energies' mean size).", "runs": "The runs below include those on rival forms, whose warnings needn't apply to the forms that are used."}, "results": [{"model": "with 12 outer waters", "equation": "[Fe(H₂O)₆]³⁺ + C₆H₁₅NO₃ ⇌ [Fe(C₆H₁₅NO₃)(H₂O)₅]³⁺ + H₂O", "known_error": "Against 553 binding constants that were measured, or follow from measured constants, ωB97M-V's values with 12 outer waters were 2.5 powers of ten off on average (50% of their mean size), with a mean error of +1.8. The other methods' average misses were: PBE0-D3(BJ) 3.3, r²SCAN-D4 2.9, CCSD(T) 2.5 (on 131). Between like-charged cases that differ only in the ion or the ligand, the 2741 changes were off by 67% of their measured mean size, and 92% of the 1754 of a power of ten or more had the right sign. Within one oxidation state, the 2708 changes were off by 67% of their measured mean size, and 92% of the 1736 of a power of ten or more had the right sign. The check of ωB97M-V, whose marks were 2 powers of ten, 50% and 85%, was missed. For the 80 with a ligand that we class, like this one, as binding by three or more donors, the mean error was +6.2, with a standard deviation of 4.0. For the 19 with this ion, the mean error was +2.4, with a standard deviation of 4.2. For the 4 with this ligand, the mean error was +5.7. Too few have this case's charges to give an error for those.", "scatter": "Independent searches of one solute's outer waters scatter by about 6 kJ/mol, which here is a standard deviation of about 1.3 in the value.", "log₁₀ K of binding": {"ωB97M-V": 8.2, "PBE0-D3(BJ)": 8.0, "r²SCAN-D4": 9.2}, "agreement": "The 3 methods agree in sign, and span 1.2, or 15% of ωB97M-V's value. They share the structures and the model of the water, whose errors aren't in that spread."}, {"model": "with no outer waters", "equation": "[Fe(H₂O)₆]³⁺ + C₆H₁₅NO₃ ⇌ [Fe(C₆H₁₅NO₃)(H₂O)₅]³⁺ + H₂O", "known_error": "Against 553 binding constants that were measured, or follow from measured constants, ωB97M-V's values with no outer waters were 9.3 powers of ten off on average (185% of their mean size), with a mean error of +9.3. The other methods' average misses were: PBE0-D3(BJ) 10.0, r²SCAN-D4 10.1, LC-ωPBE-D3(BJ) 10.4, CCSD(T) 9.1 (on 188). Between like-charged cases that differ only in the ion or the ligand, the 2741 changes were off by 121% of their measured mean size, and 93% of the 1754 of a power of ten or more had the right sign. Within one oxidation state, the 2708 changes were off by 120% of their measured mean size, and 93% of the 1736 of a power of ten or more had the right sign. The check of ωB97M-V, whose marks were 2 powers of ten, 50% and 85%, was missed. For the 80 with a ligand that we class, like this one, as binding by three or more donors, the mean error was +16.8, with a standard deviation of 9.9. For the 19 with this ion, the mean error was +18.2, with a standard deviation of 9.7. For the 4 with this ligand, the mean error was +8.6. Too few have this case's charges to give an error for those.", "log₁₀ K of binding": {"ωB97M-V": 19.5, "PBE0-D3(BJ)": 21.3, "r²SCAN-D4": 22.6, "LC-ωPBE-D3(BJ)": 21.5}, "agreement": "The 4 methods agree in sign, and span 3.1, or 16% of ωB97M-V's value. They share the structures and the model of the water, whose errors aren't in that spread.", "in_another_continuum": {"ωB97M-V in C-PCM": 23.3}}], "free_energy's_parts_kJ_per_mol": {"ωB97M-V energy in a vacuum": -546.1, "ωB97M-V SMD solvation": 398.1, "B3LYP-D4 nuclear motion, with spin and symmetry": 36.6, "total with no outer waters": -111.4, "ωB97M-V change to the model with outer waters": 64.7, "total with 12 outer waters": -46.7}, "species": [{"species": "[Fe(H₂O)₆]³⁺", "spin": "sextet", "spins_tried": ["sextet"], "ωB97M-V_⟨S²⟩": 8.754, "coordination_number": 6, "shape": "octahedral", "bonds_to_the_centre": [{"donor": "H₂O", "B3LYP-D4_lengths_Å": [2.031, 2.032, 2.033, 2.034, 2.035, 2.036], "ωB97M-V_bond_orders": [0.27, 0.26, 0.27, 0.27, 0.27, 0.27]}], "ωB97M-V_charges_e": {"Fe": 2.03, "H₂O, on average": 0.16}, "ωB97M-V_spin_on_the_centre": 4.42, "most_positive_proton": {"on": "O", "ωB97M-V_charge_e": 0.46, "B3LYP-D4_bond_length_Å": 0.974}, "ωB97M-V_levels_eV": {"highest filled": -12.939, "lowest empty": -2.692}, "ωB97M-V_dipole_D": 3.85, "ωB97M-V_SMD_solvation_energy_kJ_per_mol": -1959.8, "B3LYP-D4_zero_point_energy_kJ_per_mol": 389.2, "symmetry_number": 24, "searched": {"relaxations by the learned potential": 264, "constitutions ranked by DFT": 7, "forms that DFT began to relax": 4}, "its_clusters_with_outer_waters": [{"hydrogen_bonds_given_to_the_outer_waters": 12, "hydrogen_bonds_taken_from_them": 2, "ωB97M-V_charge_on_them_e": 1.03, "B3LYP-D4_bonds_to_the_centre_Å": {"H₂O": [2.023, 2.024, 2.038, 2.044, 2.055, 2.057]}, "ωB97M-V_chemical_potential_less_that_with_no_outer_waters_kJ_per_mol": -102.1}, {"hydrogen_bonds_given_to_the_outer_waters": 12, "hydrogen_bonds_taken_from_them": 1, "ωB97M-V_charge_on_them_e": 1.04, "B3LYP-D4_bonds_to_the_centre_Å": {"H₂O": [2.01, 2.022, 2.025, 2.03, 2.066, 2.083]}, "ωB97M-V_chemical_potential_less_that_with_no_outer_waters_kJ_per_mol": -101.3}, {"hydrogen_bonds_given_to_the_outer_waters": 12, "hydrogen_bonds_taken_from_them": 1, "ωB97M-V_charge_on_them_e": 1.06, "B3LYP-D4_bonds_to_the_centre_Å": {"H₂O": [2.021, 2.022, 2.025, 2.046, 2.066, 2.074]}, "ωB97M-V_chemical_potential_less_that_with_no_outer_waters_kJ_per_mol": -102.6}]}, {"species": "C₆H₁₅NO₃", "spin": "singlet", "the_ligands'_movable_protons_are_on": {"alcohol O": 3}, "most_positive_proton": {"on": "O", "ωB97M-V_charge_e": 0.411, "B3LYP-D4_bond_length_Å": 0.968}, "ωB97M-V_most_negative_donor's_charge_e": -0.67, "ωB97M-V_levels_eV": {"highest filled": -8.46, "lowest empty": 1.077}, "ωB97M-V_dipole_D": 6.07, "ωB97M-V_SMD_solvation_energy_kJ_per_mol": -57.6, "B3LYP-D4_zero_point_energy_kJ_per_mol": 579.6, "symmetry_number": 1, "searched": {"relaxations by the learned potential": 220, "constitutions ranked by DFT": 2, "forms that DFT began to relax": 4}, "its_clusters_with_outer_waters": [{"hydrogen_bonds_given_to_the_outer_waters": 1, "hydrogen_bonds_taken_from_them": 5, "ωB97M-V_charge_on_them_e": -0.24, "ωB97M-V_chemical_potential_less_that_with_no_outer_waters_kJ_per_mol": 10.8}, {"hydrogen_bonds_given_to_the_outer_waters": 1, "hydrogen_bonds_taken_from_them": 5, "ωB97M-V_charge_on_them_e": -0.21, "ωB97M-V_chemical_potential_less_that_with_no_outer_waters_kJ_per_mol": 9.1}, {"hydrogen_bonds_given_to_the_outer_waters": 1, "hydrogen_bonds_taken_from_them": 5, "ωB97M-V_charge_on_them_e": -0.22, "ωB97M-V_chemical_potential_less_that_with_no_outer_waters_kJ_per_mol": 4.8}]}, {"species": "[Fe(C₆H₁₅NO₃)(H₂O)₅]³⁺", "spin": "sextet", "spins_tried": ["sextet"], "ωB97M-V_⟨S²⟩": 8.758, "coordination_number": 6, "shape": "octahedral", "opposite_each_other": ["H₂O and H₂O", "H₂O and H₂O", "H₂O and alcohol O of C₆H₁₅NO₃"], "bonds_to_the_centre": [{"donor": "alcohol O of C₆H₁₅NO₃", "B3LYP-D4_lengths_Å": [1.815], "ωB97M-V_bond_orders": [0.73]}, {"donor": "H₂O", "B3LYP-D4_lengths_Å": [2.04, 2.086, 2.11, 2.123, 2.163], "ωB97M-V_bond_orders": [0.25, 0.23, 0.2, 0.19, 0.16]}], "ωB97M-V_charges_e": {"Fe": 1.88, "C₆H₁₅NO₃": 0.68, "H₂O, on average": 0.09}, "ωB97M-V_spin_on_the_centre": 4.28, "the_ligands'_movable_protons_are_on": {"amine N": 1, "alcohol O": 2}, "most_positive_proton": {"on": "O", "ωB97M-V_charge_e": 0.445, "B3LYP-D4_bond_length_Å": 0.972}, "ωB97M-V_levels_eV": {"highest filled": -10.677, "lowest empty": -1.362}, "ωB97M-V_dipole_D": 2.66, "ωB97M-V_SMD_solvation_energy_kJ_per_mol": -1588.5, "B3LYP-D4_zero_point_energy_kJ_per_mol": 921.9, "symmetry_number": 4, "searched": {"relaxations by the learned potential": 696, "constitutions ranked by DFT": 76, "forms that DFT began to relax": 13}, "other_forms": [{"form": "[Fe(C₆H₁₆NO₃)(OH)(H₂O)₄]³⁺", "spin": "sextet", "shape": "octahedral", "donors": {"alcohol OH of C₆H₁₆NO₃": 1, "H₂O": 4, "OH": 1}, "the_ligands'_movable_protons_are_on": {"amine N": 1, "alcohol O": 2, "alcohol O, bound to the centre": 1}, "free_energy_above_it_with_no_outer_waters_kJ_per_mol": {"ωB97M-V": 16.8, "PBE0-D3(BJ)": 19.3, "r²SCAN-D4": 22.6, "LC-ωPBE-D3(BJ)": 18.6}}, {"form": "[Fe(C₆H₁₅NO₃)(H₂O)₄]³⁺", "spin": "sextet", "shape": "octahedral", "donors": {"alcohol OH of C₆H₁₅NO₃": 1, "alcohol O of C₆H₁₅NO₃": 1, "H₂O": 4}, "the_ligands'_movable_protons_are_on": {"amine N": 1, "alcohol O, bound to the centre": 1, "alcohol O": 1}, "free_energy_above_it_with_no_outer_waters_kJ_per_mol": {"ωB97M-V": 15.6, "PBE0-D3(BJ)": 19.7, "r²SCAN-D4": 18.0, "LC-ωPBE-D3(BJ)": 14.1}}], "B3LYP-D4_harmonic_wavenumbers_cm⁻¹": "43 55 59 68 74 93 95 108 115 121 130 132 148 156 159 164 185 190 203 210 224 250 254 257 270 278 298 314 344 355 370 381 386 394 400 401 436 439 443 490 527 563 585 594 599 607 693 697 757 846 866 879 899 906 914 936 1011 1018 1042 1073 1079 1094 1109 1124 1142 1197 1224 1249 1262 1278 1291 1332 1364 1367 1384 1392 1401 1419 1423 1442 1448 1452 1453 1459 1465 1480 1487 1562 1568 1570 1608 1642 3022 3056 3072 3075 3105 3106 3109 3114 3143 3158 3165 3173 3177 3177 3418 3732 3737 3742 3763 3780 3792 3795 3808 3816 3821", "B3LYP-D4_atoms_Å": "Fe 0.000 0.000 0.000; N 1.582 2.250 -2.880; C 1.375 3.285 -1.804; C 0.275 2.886 -0.833; O 0.615 1.699 -0.173; C 3.001 2.236 -3.381; C 3.918 1.473 -2.440; O 3.531 0.104 -2.306; C 0.565 2.381 -3.981; C 0.473 1.133 -4.835; O 0.253 0.014 -3.974; H 1.145 4.237 -2.300; H 2.321 3.388 -1.260; H -0.696 2.777 -1.347; H 0.174 3.707 -0.102; H 3.326 3.280 -3.491; H 3.006 1.762 -4.369; H 3.906 1.895 -1.426; H 4.944 1.547 -2.830; H -0.400 2.579 -3.500; H 0.842 3.251 -4.591; H 1.387 0.969 -5.426; H -0.369 1.269 -5.534; O -1.155 0.000 -1.737; O 0.861 -0.422 1.894; O -1.735 0.607 1.036; O 1.583 -0.962 -0.854; O -0.884 -1.961 0.234; H -0.653 0.030 -2.602; H 0.631 0.203 2.603; H -1.125 -2.423 -0.586; H -1.659 1.403 1.589; H 1.478 -1.874 -1.168; H 3.641 -0.360 -3.151; H 0.222 -0.806 -4.490; H -2.199 -0.060 1.570; H 1.832 -0.481 1.895; H -1.800 0.726 -1.770; H 1.416 1.328 -2.448; H -0.381 -2.600 0.766; H 2.299 -0.523 -1.397", "its_clusters_with_outer_waters": [{"hydrogen_bonds_given_to_the_outer_waters": 10, "hydrogen_bonds_taken_from_them": 4, "ωB97M-V_charge_on_them_e": 0.56, "B3LYP-D4_bonds_to_the_centre_Å": {"alcohol O of C₆H₁₅NO₃": [1.868], "H₂O": [2.053, 2.069, 2.069, 2.125, 2.132]}, "ωB97M-V_chemical_potential_less_that_with_no_outer_waters_kJ_per_mol": -38.1}], "the_first_cluster's_B3LYP-D4_atoms_Å": "Fe 0.000 0.000 0.000; N 1.351 2.181 -3.034; C 1.063 3.291 -2.054; C 0.051 2.842 -1.010; O 0.567 1.757 -0.281; C 2.773 2.179 -3.530; C 3.803 1.854 -2.459; O 3.640 0.560 -1.885; C 0.358 2.184 -4.169; C 0.204 0.835 -4.846; O -0.381 -0.121 -3.967; H 0.703 4.157 -2.625; H 2.002 3.561 -1.560; H -0.909 2.574 -1.480; H -0.132 3.700 -0.340; H 2.969 3.177 -3.947; H 2.831 1.443 -4.340; H 3.768 2.571 -1.629; H 4.795 1.939 -2.930; H -0.607 2.494 -3.751; H 0.690 2.946 -4.887; H 1.166 0.454 -5.222; H -0.455 0.989 -5.715; O -1.372 0.124 -1.522; O 1.337 -0.384 1.607; O -1.405 0.555 1.414; O 1.520 -0.836 -1.127; O -0.740 -1.990 0.192; H -1.019 0.100 -2.457; H 1.081 0.189 2.381; H -0.545 -2.612 -0.554; H -1.004 0.899 2.247; H 1.294 -1.309 -1.973; H 3.918 -0.162 -2.500; H 0.223 -0.893 -3.849; H -2.167 -0.060 1.617; H 2.276 -0.140 1.375; H -2.161 -0.474 -1.466; H 1.210 1.298 -2.523; H -0.378 -2.436 0.994; H 2.242 -0.199 -1.372; O 3.559 -2.732 -0.553; H 2.840 -2.065 -0.528; H 4.197 -2.441 0.116; O 1.213 -2.210 -3.410; H 2.189 -2.283 -3.484; H 0.871 -2.989 -2.909; O 0.583 1.614 6.039; H 1.170 0.950 6.434; H -0.266 1.488 6.492; O -3.542 -0.999 1.622; H -3.415 -1.847 2.074; H -3.620 -1.227 0.668; O 0.022 -3.888 -1.633; H -0.612 -4.582 -1.870; H 0.645 -4.296 -0.971; O 1.761 -4.696 0.273; H 1.394 -4.220 1.048; H 2.513 -4.126 -0.005; O 3.801 0.450 0.922; H 3.892 0.460 -0.057; H 4.577 -0.025 1.255; O 2.204 2.775 1.662; H 2.946 2.143 1.628; H 1.621 2.442 0.937; O -3.566 -1.420 -1.157; H -3.453 -2.348 -1.421; H -4.369 -1.125 -1.615; O 0.713 -3.004 2.269; H 1.111 -2.106 2.239; H 0.428 -3.148 3.184; O 3.981 -1.850 -3.147; H 4.025 -2.287 -2.264; H 4.735 -2.188 -3.653; O 0.378 1.438 3.305; H 0.460 1.494 4.286; H 1.006 2.091 2.918"}], "run_times": ["a search by a learned potential (OrbMol-v2, with a cheap continuum), with single points by B3LYP-D4 in C-PCM water in PySCF, 2 runs (3 to 22 atoms): 18 to 140 s each on 8 vCPUs (AMD EPYC, Intel Xeon).", "relaxation of the likeliest forms by B3LYP-D4 in C-PCM water, in PySCF, 2 runs (22 to 25 atoms): 254 to 554 s each on 8 vCPUs (AMD EPYC).", "a search by a learned potential (OrbMol-v2, with a cheap continuum), with single points and forces by B3LYP-D4 in C-PCM water in PySCF (22 atoms): 166 s on 8 vCPUs (AMD EPYC).", "relaxation of the likeliest forms by B3LYP-D4 in C-PCM water, in PySCF (3 atoms): 17 s on 4 vCPUs (AMD EPYC).", "vibrations by B3LYP-D4 in C-PCM water, in PySCF (3 atoms): 5 s on 4 vCPUs (AMD EPYC).", "def2-TZVPD single points in PySCF, in four functionals in SMD water, and in ωB97M-V also in C-PCM and a vacuum, 7 runs (3 to 25 atoms): 11 to 854 s each on 4 vCPUs (AMD EPYC, Intel Xeon).", "vibrations by B3LYP-D4 in C-PCM water, in PySCF, 2 runs (19 to 25 atoms): 302 to 530 s each on 16 vCPUs (AMD EPYC).", "a search of outer waters by a learned potential (OrbMol-v2, with a cheap continuum), 7 runs (55 to 77 atoms): 721 to 1,723 s each on 32 vCPUs (AMD EPYC, Intel Xeon).", "relaxation with outer waters by B3LYP-D4 in C-PCM water, in PySCF, 6 runs (55 to 61 atoms): 635 to 1,444 s each on 16 vCPUs (AMD EPYC, Intel Xeon).", "vibrations with outer waters by B3LYP-D4 in C-PCM water, in PySCF, 27 runs (55 to 77 atoms): 1,480 to 3,894 s each on 32 vCPUs (AMD EPYC, Intel Xeon).", "def2-TZVPD single points in PySCF, in three functionals in SMD water, 3 runs (55 atoms): 1,292 to 1,897 s each on 16 vCPUs (AMD EPYC).", "a search by a learned potential (OrbMol-v2, with a cheap continuum), with single points by B3LYP-D4 in C-PCM water in PySCF (25 atoms): 174 s on 16 vCPUs (AMD EPYC).", "def2-TZVPD single points in PySCF, in three functionals in SMD water, 3 runs (61 atoms): 753 to 836 s each on 32 vCPUs (AMD EPYC, Intel Xeon).", "a search by a learned potential (OrbMol-v2, with a cheap continuum), with single points and forces by B3LYP-D4 in C-PCM water in PySCF, 2 runs (44 atoms): 1,900 to 3,711 s each on 16 vCPUs (AMD EPYC).", "relaxation of the likeliest forms by B3LYP-D4 in C-PCM water, in PySCF, 2 runs (41 atoms): 2,154 to 2,770 s each on 16 vCPUs (AMD EPYC).", "a search by a learned potential (OrbMol-v2, with a cheap continuum and a closed-shell stand-in for the centre), with single points and forces by B3LYP-D4 in C-PCM water in PySCF (41 atoms): 1,833 s on 16 vCPUs (AMD EPYC).", "def2-TZVPD single points in PySCF, in four functionals in SMD water, and in ωB97M-V also in C-PCM and a vacuum, 8 runs (38 to 41 atoms): 2,069 to 3,321 s each on 8 vCPUs (AMD EPYC, Intel Xeon).", "vibrations by B3LYP-D4 in C-PCM water, in PySCF, 6 runs (38 to 41 atoms): 1,119 to 2,139 s each on 32 vCPUs (AMD EPYC).", "relaxation with outer waters by B3LYP-D4 in C-PCM water, in PySCF (77 atoms): 3,029 s on 32 vCPUs (AMD EPYC).", "def2-TZVPD single points in PySCF, in three functionals in SMD water (77 atoms): 1,949 s on 60 vCPUs (AMD EPYC)."]}